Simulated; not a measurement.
{"formula": "Ti4MoPd", "space_group": "P4/mmm", "property": "optical response and colour of a metal", "method": {"name": "r²SCAN", "program": "dft", "known_error": "In our tests on 21 metals, its reflectance near 633 nm missed the measured one by 4 percentage points in the median, but by 19 to 28 in copper, TiN and AuAl₂, and in an earlier test by 38 in VN."}, "notes": ["The spectrum is that of independent particles, without local fields or spin–orbit coupling. The free electrons' damping isn't calculated, but taken as 0.1 eV. The transitions between bands are smeared by 0.1 eV, and their lifetimes, which would smooth peaks and dips, are left out.", "A reflectance is a flat surface's at normal incidence, and the colour is that of its mirror reflection in daylight. They and ε are means over polarisations. The film is free-standing and has that mean ε, and the sunlight is AM1.5G. The sphere is far smaller than the wavelength, and a value for a range is a mean over photon energy.", "The lowest plasmon is taken as the first energy at which ε₁ rises through zero with an ε₂ under 2, or under 5 if that zero is sharp. The strongest peak of energy loss can lie far higher. Over 8 eV ε₁ often grazes zero, so the plasmon can be many eV wide, and another zero could have counted. Its energy hasn't been tested against measurement."], "values": {"unscreened_plasma_energy_of_free_electrons_eV": 4.14, "least_unscreened_plasma_energy_over_polarisations_eV": 2.86, "polarisation_of_plasmon_and_onset": "across c", "lowest_plasmon_eV": 11.57, "interband_onset_eV": null, "reflectance_percent": {"450 nm": 54, "550 nm": 60, "633 nm": 62, "650 nm": 61}, "permittivity_at_633_nm": {"ε1": -4.8, "ε2": 28}, "interband_ε2": {"0.5 eV": 96, "0.75 eV": 67, "1 eV": 47, "1.25 eV": 40, "1.5 eV": 34, "2 eV": 27, "3 eV": 15, "5 eV": 11}, "plasmonic_quality_−ε1/ε2_at_633_nm": 0.17, "colour_CIELAB": {"L*": 82, "a*": 0, "b*": 6, "C*": 6}, "sunlight_absorbed_by_an_opaque_piece_percent": 36, "daylight_through_a_10_nm_film_percent": 19, "width_of_hyperbolic_range_eV": 0.0, "absorption_of_a_small_sphere_in_water_um2_per_um3": {"400 to 700 nm": 14, "700 to 1350 nm": 3.9}, "mean_interband_ε2_from_800_to_2500_nm": 55}, "structure": {"cell": {"a": 3.169, "c": 9.567}, "sites": [["Ti", "2g", 0, 0, 0.3355], ["Ti", "2h", 0.5, 0.5, 0.1567], ["Mo", "1a", 0, 0, 0], ["Pd", "1d", 0.5, 0.5, 0.5]], "relaxed_in": "r²SCAN", "starting_structure": "a calculated one from the Alexandria database"}, "ground_state": {"method": "r²SCAN", "program": "dft", "energy_above_hull_meV_per_atom": 60, "magnetic_order": "none"}, "notes_on_the_results": {"notes": ["The free electrons' plasma energy is 4.14 eV (4.6 across c and 2.9 along c). The plasmon is given for light polarised across c, where the crystal conducts best. With the transitions between bands, the lowest plasmon lies at 11.57 eV, where that polarisation's ε₁ rises through zero and ε₂, with the free electrons' part, is 1.5.", "For light polarised across c, the ε₂ of the transitions between bands is already over 1 at 0.3 eV, the lowest energy that is looked at, so no onset is given. A clear window, in which it stays under 1 just above the plasmon, is looked for only where the plasmon lies under 5 eV.", "At 633 nm, depending on the polarisation, it reflects 63% across c and 60% along c, a contrast of 3 points.", "The absorption of a small sphere of it in water has no strong, clear peak between 0.5 and 5 eV, but rises to 40 μm² per μm³ by 5 eV. The sphere's plasmon needs ε₁ near −3.5 and a small ε₂.", "From 1.30 eV to 1.92 eV, ε₁ is negative for one polarisation and positive for another, and that is the widest of several such stretches. But to count as hyperbolic it has to be larger in size than ε₂ in both, and no such range is 0.05 eV wide. Within that stretch it comes nearest at 1.80 eV, where ε is −7.6 + 25i across c and 3.0 + 28i along c."]}, "run_times": {"this_property": ["r²SCAN single point with independent-particle optics (6 atoms, 588 k-points, 147-point k-mesh for the optics, 102 bands, k·p interpolation between the k-points): 38 s on 4 vCPUs (AMD EPYC)."]}}